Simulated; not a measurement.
{"subject": "Diffusion of W in place of Al, with one Al vacancy, along the Σ3 (111)[1-10] symmetric tilt boundary of RhAl (CsCl type)", "series": ["Vacancies, alone or with a guest, diffusing along the Σ3 (111)[1-10] symmetric tilt boundary of RhAl (CsCl type), in which the moving element changes", "Diffusion of W in place of Al, with one Al vacancy, along grain boundaries of RhAl (CsCl type), in which the boundary changes"], "method": "Plane-wave PAW r²SCAN, at a cutoff of 450 eV, with no spin–orbit coupling, zero-point energy, tunnelling or entropy. The periodic cell has 112 sites and one defect, 8.4 Å from its images. Its size is fixed, as are the atoms at its second boundary, 12.4 Å away. The perfect crystal's cell has 128 sites, and meshes that are about as dense. A learned potential proposed the defect's forms and the hops between them, some of several atoms at once, within about 4.5 Å of the boundary. An optimiser of ours then relaxed on r²SCAN's forces the forms that might be lowest, and the forms and saddles of the lowest routes, aiming at 0.03 eV/Å, on 6 k-points and with a Gaussian smearing of 0.25 eV. Those runs had no spin. It passed by those of the host's hops that the potential, corrected by the case's DFT results, put about 0.3 eV or more under their route's top. Hops in which atoms pass from site to site in a ring round the cell, or that take an antisite about half its width from the rest of the defect, were left out. Each relaxed hop was traced from end to end, in steps that move no atom by more than about 1 Å, so a short one may have no points but its ends and its top. No frequencies were calculated. Each energy is a single point on 39 k-points, with a search for lower electronic states, extrapolated from a smearing of 0.15 eV. There the program solves a few k-points and interpolates to the rest, and the search's trials take a coarser mesh. The other methods are such single points on r²SCAN's deciding structures, on 39 k-points, scaled to their own volume of RhAl: PBEsol (360 eV, lengths × 0.9977) and RPBE (360 eV, lengths × 1.0142). Lengths, charges and moments are r²SCAN's. A route is a chain of hops that carries W on without end, at least partly along the named direction, and its migration barrier is its highest point over that defect's lowest form. A guest and its vacancy or extra atom travel together, within about half the cell's width, so routes on which they part are left out. Of the host's atoms only Al was sent from site to site, so forms and routes with antisites weren't sought, though any that turned up count. They could raise or lower the barrier. Each migration barrier counts from the lowest state in its own cell, so where the boundary binds the mover it can have a higher one than the crystal and still carry more.", "known_errors": "In random cases without a gap, a second search, twice as hard and on another potential, changed the easiest direction's value by 0.03 eV on average (2% of the mean value), and by over 0.1 eV in 4 of 32, and the other direction's by 0.02 eV on average (1% of the mean value), and by over 0.1 eV in 3 of 32. In tests, mostly of metals' grain boundaries, a new search in a cell of about twice the area changed the easiest direction's value by 0.15 eV on average (8% of the mean value), and by over 0.1 eV in 7 of 12, and the other direction's by 0.13 eV on average (6% of the mean value), and by over 0.1 eV in 3 of 11. One ordered boundary or interface at 0 K isn't a real one, which is more disordered and has many routes. ", "lab_check": "Too few measurements could be compared to pass or fail our migration barriers in conducting compounds. The mean error of r²SCAN was 1.56 eV for 3 loosely measured activation energies of guests in films of TiN (205% of their size, with all of ours too high). Such measurements disagree widely, and a film may have open gaps between its grains.", "clean_boundary": {"method": "r²SCAN", "crystal": "CsCl type", "sigma": 3, "disorientation_deg": 60.0, "energy_J_m2": 1.667, "excess_volume_A": 0.4, "work_of_separation_J_m2": 3.26, "roomiest_hole_radius_A": 2.08, "roomiest_hole_radius_in_the_bulk_A": 1.67, "repeat_in_coincidence_cells": 1, "found_by": "A search of 989 trials on interatomic potentials, ranked by the learned PET-MAD, varied the grains' slide, the boundary's number of atoms and its repeat, at the crystal's composition. r²SCAN relaxed the lowest candidates, and this is the lowest of those that ended soundly, or the simplest that ties with it."}, "doubts": ["Some of these results are doubtful; see the notes after them."], "in_the_perfect_crystal": [{"defect": "W in place of Al, with one Al vacancy", "searched": {"PET-MAD": {"starts": 20, "forms": 4, "paths": 4}, "r²SCAN": {"forms": 3, "paths": 1}}, "forms": [{"form": "A", "W": {"neighbours_A": {"Rh": [2.54, 2.54, 2.54, 2.54, 2.63, 2.63, 2.63, 2.63], "Al": [2.99, 3.0, 3.0, 3.0, 3.08]}, "next_atom_beyond_those_A": 4.14, "Voronoi_volume_A3": 13.7, "from_the_nearest_Al_site_A": 0.08, "Bader_charge_e": 1.02}, "emptiest_Al_site_before_it_was_emptied": {"neighbours_A": {"Rh": [2.58, 2.58, 2.58, 2.58, 2.58, 2.58, 2.58, 2.58], "Al": [2.98, 2.98, 2.98, 2.98, 2.98, 2.98]}, "next_atom_beyond_those_A": 4.21, "Voronoi_volume_A3": 13.2}, "nearest_atom_to_that_site_now_A": 2.58, "W_to_that_A": 2.9, "over_the_lowest_form_eV": {"r²SCAN": 0.0}}], "main_hops": [{"hop": 1, "between_forms": ["A", "A"], "atoms_that_move_A": [["W", 2.82]], "W_at_the_top": {"neighbours_A": {"Rh": [2.28, 2.38, 2.38, 2.53]}, "next_atom_beyond_those_A": 3.04, "Voronoi_volume_A3": 17.3, "Bader_charge_e": 0.98, "moment_muB": 0.62}, "top_over_its_two_ends_eV": {"r²SCAN": [3.74, 3.74]}, "top_over_the_lowest_form_eV": {"r²SCAN": 3.74}}], "lowest_route_in_any_direction": {"hops_in_a_repeat": 5, "repeat_A": 2.98, "highest_hop": 1, "migration_barrier_eV": {"r²SCAN": 3.74, "PBEsol": 3.69, "RPBE": 3.37}}}], "at_the_boundary": [{"defect": "W in place of Al, with one Al vacancy", "searched": {"PET-MAD": {"starts": 52, "forms": 25, "paths": 47}, "r²SCAN": {"forms": 7, "paths": 3, "further_tops_looked_at": 2}}, "forms": [{"form": "A", "W": {"height_A": 2.56, "neighbours_A": {"Rh": [2.56, 2.58, 2.58, 2.58, 2.66, 2.66, 2.66, 2.74], "Al": [2.85, 2.85, 2.85, 3.09, 3.09, 3.09]}, "next_atom_beyond_those_A": 4.21, "Voronoi_volume_A3": 13.6, "from_the_nearest_Al_site_A": 0.15}, "emptiest_Al_site_before_it_was_emptied": {"height_A": 1.22, "neighbours_A": {"Al": [2.45, 2.85, 2.85, 2.85], "Rh": [2.46, 2.53, 2.53, 2.53, 2.72, 2.72, 2.72]}, "next_atom_beyond_those_A": 3.99, "Voronoi_volume_A3": 13.6}, "nearest_atom_to_that_site_now_A": 1.68, "W_to_that_A": 5.04, "over_the_lowest_form_eV": {"r²SCAN": 0.0}}, {"form": "B", "W": {"height_A": 2.57, "neighbours_A": {"Rh": [2.5, 2.5, 2.56, 2.58, 2.58, 2.69, 2.69, 2.74], "Al": [2.88, 2.88, 3.04, 3.05, 3.16]}, "next_atom_beyond_those_A": 3.82, "Voronoi_volume_A3": 13.8, "from_the_nearest_Al_site_A": 0.16}, "emptiest_Al_site_before_it_was_emptied": {"height_A": 1.22, "neighbours_A": {"Al": [2.45, 2.85, 2.85, 2.85], "Rh": [2.46, 2.53, 2.53, 2.53, 2.72, 2.72, 2.72]}, "next_atom_beyond_those_A": 3.99, "Voronoi_volume_A3": 13.6}, "nearest_atom_to_that_site_now_A": 1.64, "W_to_that_A": 2.71, "over_the_lowest_form_eV": {"r²SCAN": 0.15}}, {"form": "C", "W": {"height_A": 1.17, "neighbours_A": {"Al": [2.48, 2.96, 2.96], "Rh": [2.49, 2.49, 2.52, 2.59, 2.62, 2.73, 2.73]}, "next_atom_beyond_those_A": 3.9, "Voronoi_volume_A3": 14.2, "from_the_nearest_Al_site_A": 0.12}, "emptiest_Al_site_before_it_was_emptied": {"height_A": 2.71, "neighbours_A": {"Rh": [2.55, 2.55, 2.55, 2.62, 2.62, 2.62, 2.65, 2.71], "Al": [2.85, 2.85, 2.85, 3.01, 3.01, 3.01]}, "next_atom_beyond_those_A": 4.21, "Voronoi_volume_A3": 13.3}, "nearest_atom_to_that_site_now_A": 2.56, "W_to_that_A": 2.79, "over_the_lowest_form_eV": {"r²SCAN": 1.25}}], "main_hops": [{"hop": 1, "between_forms": ["C", "B"], "atoms_that_move_A": [["W", 2.65], ["Al", 0.89]], "W_at_the_top": {"height_A": 1.45, "neighbours_A": {"Rh": [2.33, 2.39, 2.39, 2.61], "Al": [2.65]}, "next_atom_beyond_those_A": 3.0, "Voronoi_volume_A3": 17.1, "moment_muB": 0.32}, "top_over_its_two_ends_eV": {"r²SCAN": [1.44, 2.53]}, "top_over_the_lowest_form_eV": {"r²SCAN": 2.69}}], "lowest_route_along_[1-10]": {"hops_in_a_repeat": 8, "repeat_A": {"[1-10]": 2.11, "[11-2]": 3.65}, "highest_hop": 1, "migration_barrier_eV": {"r²SCAN": 2.69, "PBEsol": 2.87, "RPBE": 2.51}}, "lowest_route_along_[11-2]": {"hops_in_a_repeat": 8, "repeat_A": {"[1-10]": 2.11, "[11-2]": 3.65}, "highest_hop": 1, "migration_barrier_eV": {"r²SCAN": 2.69, "PBEsol": 2.87, "RPBE": 2.51}}}], "result": {"in the perfect crystal": {"migration_barrier_eV": {"r²SCAN": 3.74, "PBEsol": 3.69, "RPBE": 3.37}}, "along [1-10]": {"migration_barrier_eV": {"r²SCAN": 2.69, "PBEsol": 2.87, "RPBE": 2.51}}, "along [11-2]": {"migration_barrier_eV": {"r²SCAN": 2.69, "PBEsol": 2.87, "RPBE": 2.51}}, "segregation_energy_eV_negative_if_bound": {"r²SCAN": -1.33, "PBEsol": -1.5, "RPBE": -1.27}, "easiest_top_over_the_lowest_state_in_the_perfect_crystal_eV": {"r²SCAN": 1.36, "PBEsol": 1.36, "RPBE": 1.24}, "easiest_direction_less_the_perfect_crystal_eV": {"r²SCAN": -1.06, "PBEsol": -0.82, "RPBE": -0.86}, "agreement": "The methods agree on the sign. In r²SCAN, PBEsol and RPBE the migration barrier is lower along the boundary. They span 0.24 eV, or 23% of the largest.", "with_the_segregation_energy_counted": {"about": "That difference plus the segregation energy is the change in the activation energy of the flux that this defect carries, while it's dilute and in equilibrium with the perfect crystal. A strongly bound one soon fills its sites, and then gains less. Another defect may carry more.", "easiest_direction_less_the_perfect_crystal_eV": {"r²SCAN": -2.38, "PBEsol": -2.33, "RPBE": -2.13}, "agreement": "The methods agree on the sign. In r²SCAN, PBEsol and RPBE that flux has a lower activation energy along the boundary. They span 0.25 eV, or 11% of the largest."}, "log10_rates": {"about": "The common logarithm of (kT/h) exp(−E/kT), per second, with that migration barrier as E. The prefactor is assumed, and entropies and correlation are left out, so it may be off by a few powers of ten. It's for a defect that is already there.", "at_100_C": {"easiest direction": {"r²SCAN": -23.4, "PBEsol": -25.9, "RPBE": -21.0, "spread": 4.9}, "perfect crystal": {"r²SCAN": -37.6, "PBEsol": -36.9, "RPBE": -32.6, "spread": 5.0}}, "at_400_C": {"easiest direction": {"r²SCAN": -7.0, "PBEsol": -8.3, "RPBE": -5.6, "spread": 2.7}, "perfect crystal": {"r²SCAN": -14.9, "PBEsol": -14.5, "RPBE": -12.1, "spread": 2.8}}}}, "structures": {"of": "W in place of Al, with one Al vacancy, at the boundary, relaxed in r²SCAN", "cell_A": [[8.4246, 0.0, 0.0], [4.2123, 7.2959, 0.0], [0.0, 0.0, 24.8671]], "boundary_at_z_A": 12.43, "symbols": "Rh Rh Rh Rh Rh Rh Rh Rh Rh Rh Rh Rh Al Al Al Al Al Al Al Al Rh Rh Rh Rh Rh Rh Rh Rh Rh Rh Rh Rh Rh Rh Rh Rh Rh Rh Rh Rh Rh Rh Rh Rh Rh Rh Rh Rh Rh Rh Rh Rh Rh Rh Rh Rh Rh Rh Rh Rh Rh Rh Rh Rh Al Al Al Al Al Al Al Al Al Al Al Al Al Al Al Al Al Al Al Al Al Al Al Al Al Al Al Al Al Al Al Al Al Al Al Al Al Al Al Al Al Al Al Al Al Al W", "lowest_form_A": [[2.11, 1.22, 0.0], [4.21, 2.43, 1.93], [4.21, 2.43, 22.93], [4.21, 4.86, 0.0], [6.32, 6.08, 1.93], [6.32, 6.08, 22.93], [6.32, 1.22, 0.0], [8.43, 2.43, 1.93], [8.43, 2.43, 22.93], [8.43, 4.86, 0.0], [10.53, 6.08, 1.93], [10.53, 6.08, 22.93], [0.0, 0.0, 1.22], [0.0, 0.0, 23.64], [2.11, 3.65, 1.22], [2.11, 3.65, 23.64], [4.21, 0.0, 1.22], [4.21, 0.0, 23.64], [6.32, 3.65, 1.22], [6.32, 3.65, 23.64], [0.0, 0.0, 3.7], [2.11, 1.22, 5.39], [4.21, 2.43, 7.14], [0.0, -0.0, 8.83], [2.07, 1.19, 10.6], [4.21, 2.43, 12.44], [2.08, 1.2, 14.27], [0.0, -0.0, 16.0], [4.21, 2.43, 17.77], [2.1, 1.21, 19.48], [0.0, -0.0, 21.17], [2.11, 3.65, 3.69], [4.21, 4.86, 5.39], [6.32, 6.07, 7.1], [2.11, 3.64, 8.79], [4.21, 4.9, 10.6], [6.44, 6.01, 12.45], [4.21, 4.89, 14.27], [2.11, 3.64, 16.1], [6.32, 6.08, 17.76], [4.21, 4.87, 19.48], [2.11, 3.65, 21.18], [4.21, -0.0, 3.69], [6.32, 1.22, 5.39], [8.43, 2.44, 7.1], [4.21, 0.0, 8.79], [6.36, 1.19, 10.6], [8.43, 2.57, 12.45], [6.34, 1.2, 14.27], [4.21, 0.0, 16.1], [8.42, 2.43, 17.76], [6.32, 1.21, 19.48], [4.21, -0.0, 21.18], [6.32, 3.65, 3.69], [8.43, 4.86, 5.37], [10.52, 6.07, 7.1], [6.31, 3.64, 8.79], [8.43, 4.86, 10.45], [10.41, 6.01, 12.45], [8.42, 4.86, 14.41], [6.31, 3.64, 16.1], [10.53, 6.08, 17.76], [8.42, 4.86, 19.5], [6.32, 3.65, 21.18], [2.11, 1.22, 2.72], [4.21, 2.43, 4.49], [0.0, -0.0, 6.28], [2.09, 1.2, 8.0], [0.0, -0.01, 12.89], [4.21, 2.43, 15.14], [2.09, 1.2, 16.86], [0.0, -0.0, 18.58], [4.21, 2.43, 20.37], [2.1, 1.22, 22.14], [4.21, 4.86, 2.72], [6.32, 6.08, 4.49], [2.11, 3.64, 6.24], [4.21, 4.88, 8.0], [6.28, 6.1, 9.77], [2.05, 3.68, 11.24], [2.1, 3.65, 13.67], [6.29, 6.09, 15.1], [4.21, 4.87, 16.86], [2.11, 3.64, 18.63], [6.32, 6.08, 20.37], [4.21, 4.86, 22.14], [6.32, 1.22, 2.72], [8.43, 2.43, 4.49], [4.21, 0.0, 6.24], [6.34, 1.2, 8.0], [8.43, 2.38, 9.77], [4.21, -0.07, 11.24], [4.21, -0.01, 13.67], [8.42, 2.39, 15.1], [6.33, 1.2, 16.86], [4.21, 0.0, 18.63], [8.42, 2.43, 20.37], [6.32, 1.22, 22.14], [8.43, 4.86, 2.71], [10.53, 6.08, 4.49], [6.31, 3.64, 6.24], [8.43, 4.86, 7.94], [10.57, 6.1, 9.77], [6.38, 3.68, 11.24], [6.32, 3.65, 13.67], [10.56, 6.09, 15.1], [8.42, 4.86, 16.91], [6.32, 3.64, 18.63], [10.53, 6.08, 20.37], [8.43, 4.86, 22.15], [4.21, 2.43, 9.88]], "top_of_the_easiest_route_A": [[2.11, 1.22, 0.0], [4.21, 2.43, 1.93], [4.21, 2.43, 22.93], [4.21, 4.86, 0.0], [6.32, 6.08, 1.93], [6.32, 6.08, 22.93], [6.32, 1.22, 0.0], [8.43, 2.43, 1.93], [8.43, 2.43, 22.93], [8.43, 4.86, 0.0], [10.53, 6.08, 1.93], [10.53, 6.08, 22.93], [0.0, 0.0, 1.22], [0.0, 0.0, 23.64], [2.11, 3.65, 1.22], [2.11, 3.65, 23.64], [4.21, 0.0, 1.22], [4.21, 0.0, 23.64], [6.32, 3.65, 1.22], [6.32, 3.65, 23.64], [-0.02, 0.01, 3.68], [2.06, 1.25, 5.34], [4.15, 2.47, 7.06], [-0.05, 0.03, 8.81], [2.1, 1.44, 10.4], [4.25, 2.41, 12.46], [2.17, 1.14, 14.34], [0.06, -0.04, 16.05], [4.28, 2.39, 17.8], [2.14, 1.19, 19.51], [0.02, -0.01, 21.19], [2.08, 3.66, 3.67], [4.16, 4.89, 5.34], [6.26, 6.11, 7.05], [1.97, 3.72, 8.69], [4.02, 4.75, 10.4], [6.65, 5.89, 12.82], [4.31, 4.84, 14.34], [2.21, 3.58, 16.12], [6.37, 6.04, 17.82], [4.25, 4.84, 19.51], [2.13, 3.63, 21.19], [4.19, 0.01, 3.67], [6.28, 1.24, 5.36], [8.35, 2.46, 7.06], [4.15, 0.04, 8.74], [6.31, 1.22, 10.58], [8.43, 2.54, 12.46], [6.41, 1.16, 14.37], [4.29, -0.04, 16.13], [8.49, 2.39, 17.79], [6.36, 1.19, 19.51], [4.24, -0.01, 21.19], [6.29, 3.66, 3.67], [8.39, 4.88, 5.34], [10.48, 6.13, 7.06], [6.25, 3.68, 8.74], [8.24, 4.97, 10.46], [10.44, 6.02, 12.46], [8.56, 4.78, 14.47], [6.39, 3.59, 16.13], [10.6, 6.04, 17.79], [8.47, 4.84, 19.51], [6.34, 3.63, 21.19], [2.09, 1.22, 2.71], [4.18, 2.45, 4.48], [-0.05, 0.03, 6.24], [2.04, 1.24, 7.93], [4.26, 2.4, 9.68], [-0.02, 0.01, 13.23], [4.27, 2.39, 15.13], [2.17, 1.17, 16.9], [0.05, -0.03, 18.62], [4.24, 2.41, 20.39], [2.12, 1.21, 22.15], [4.2, 4.87, 2.71], [6.28, 6.1, 4.5], [2.05, 3.68, 6.21], [4.16, 4.91, 7.93], [1.86, 3.79, 11.19], [2.21, 3.58, 13.63], [6.38, 6.04, 15.28], [4.28, 4.83, 16.9], [2.16, 3.61, 18.65], [6.35, 6.06, 20.4], [4.22, 4.86, 22.15], [6.31, 1.22, 2.72], [8.39, 2.45, 4.48], [4.16, 0.03, 6.22], [6.27, 1.24, 8.01], [8.32, 2.47, 9.74], [4.1, 0.06, 11.21], [4.36, -0.02, 13.68], [8.52, 2.36, 15.13], [6.39, 1.17, 16.91], [4.27, -0.03, 18.66], [8.46, 2.41, 20.39], [6.33, 1.21, 22.16], [8.41, 4.87, 2.71], [10.5, 6.1, 4.48], [6.27, 3.68, 6.22], [8.32, 4.92, 7.95], [10.44, 6.15, 9.74], [6.21, 3.71, 11.21], [6.4, 3.52, 13.68], [10.64, 6.02, 15.13], [8.5, 4.81, 16.94], [6.37, 3.61, 18.66], [10.56, 6.06, 20.39], [8.44, 4.86, 22.16], [1.2, -0.69, 10.98]]}, "notes_on_the_results": {"doubts": ["For W in place of Al, with one Al vacancy, in the perfect crystal: the final single point at its highest point in any direction is magnetic, which lowers it by 0.06 eV in r²SCAN, and it wasn't relaxed in that state."]}, "run_times": ["search for forms and paths on the learned potential PET-MAD (111 atoms): 621 s on 16 vCPUs (AMD EPYC).", "r²SCAN relaxations of forms, paths and saddles in the DFT code, 6 runs (111 atoms): 20 to 38 s each on one H100.", "force constants on the learned potential PET-MAD, from which DFT's optimiser starts, 5 runs (111 atoms): 38 to 53 s each on 8 vCPUs (AMD EPYC, Intel Xeon).", "search for forms and paths on the learned potential PET-MAD, 8 runs (111 to 127 atoms): 2 to 175 s each on 8 vCPUs (AMD EPYC, Intel Xeon).", "r²SCAN single point, with a search for lower electronic states, in the DFT code, 5 runs (111 to 112 atoms): 639 to 1,016 s each on 8 vCPUs (AMD EPYC 9755, Intel Xeon).", "r²SCAN single point, with a search for lower electronic states, in the DFT code, in which at least one calculation stopped for want of memory (111 atoms): 1,089 s on 8 vCPUs (AMD EPYC 9755).", "r²SCAN single point, with a search for lower electronic states, in the DFT code, 3 runs (111 to 127 atoms): 36 to 53 s each on one H100.", "PBEsol stresses of the perfect crystal, for its lattice, in the DFT code (2 atoms): 10 s on 16 vCPUs (AMD EPYC).", "PBEsol single point, with a search for lower electronic states, in the DFT code, 4 runs (111 to 112 atoms): 310 to 482 s each on 8 vCPUs (AMD EPYC 9755, Intel Xeon).", "RPBE stresses of the perfect crystal, for its lattice, in the DFT code (2 atoms): 8 s on 16 vCPUs (AMD EPYC).", "RPBE single point, with a search for lower electronic states, in the DFT code, 4 runs (111 to 112 atoms): 321 to 417 s each on 8 vCPUs (AMD EPYC, AMD EPYC 9755).", "r²SCAN relaxations of forms, paths and saddles in the DFT code, 3 runs (127 atoms): 395 to 666 s each on 8 vCPUs (AMD EPYC 9755).", "PBEsol single point, with a search for lower electronic states, in the DFT code, 2 runs (127 atoms): 19 to 27 s each on one H100.", "RPBE single point, with a search for lower electronic states, in the DFT code, 2 runs (127 atoms): 24 to 40 s each on one H100.", "r²SCAN single point, with a search for lower electronic states, in the DFT code (128 atoms): 207 s on 16 vCPUs (AMD EPYC).", "PBEsol single point, with a search for lower electronic states, in the DFT code (128 atoms): 87 s on 16 vCPUs (AMD EPYC).", "RPBE single point, with a search for lower electronic states, in the DFT code (128 atoms): 80 s on 16 vCPUs (AMD EPYC)."]}